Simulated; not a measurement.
{"formula": "IrGa5", "space_group": "I4/mcm", "property": "electric field gradients and quadrupole couplings", "method": {"name": "r²SCAN", "program": "dft", "known_error": "These runs use's own PAW data, which differ from the ground state's."}, "notes": ["The gradients are for atoms at rest. Vzz is the tensor's principal value of largest size. A coupling is the size of eQVzz/h, for the isotope's tabulated quadrupole moment Q (Stone, IAEA, INDC(NDS)-0833, 2021). A site's number counts its element's sites in the structure's order.", "Spin–orbit coupling is left out, which can move the gradients at and beside Ir. In our tests it moved some heavy elements' by next to nothing, and Bi's in Bi₂Se₃ by over half."], "caution": "Some of these results are doubtful; see the notes after them.", "values": {"sites": {"Ir": {"Vzz_1e21_V_per_m2": -3.89, "asymmetry": 0.0, "Vzz_axis": "along c (towards a neighbouring Ga)", "isotope": "191Ir", "quadrupole_coupling_size_MHz": 76.7, "highest_NQR_line_MHz": 38.3}, "Ga1": {"Vzz_1e21_V_per_m2": -19.3, "asymmetry": 0.0, "isotope": "69Ga", "quadrupole_coupling_size_MHz": 79.7, "highest_NQR_line_MHz": 39.8}, "Ga2": {"Vzz_1e21_V_per_m2": 4.5, "asymmetry": 0.53, "isotope": "69Ga", "quadrupole_coupling_size_MHz": 18.6, "highest_NQR_line_MHz": 9.74}}}, "structure": {"cell": {"a": 6.509, "c": 9.559}, "sites": [["Ir", "4a", 0, 0, 0.25], ["Ga", "4c", 0, 0, 0], ["Ga", "16l", 0.1494, 0.6494, 0.1429]], "relaxed_in": "r²SCAN", "starting_structure": "a calculated one, made by putting other elements into a structure from the Materials Project or the Crystallography Open Database and relaxing it with the learned potential PET-OMat"}, "ground_state": {"method": "r²SCAN", "program": "dft", "energy_above_hull_meV_per_atom": 2, "magnetic_order": "none"}, "notes_on_the_results": {"notes": ["At Ir, a coarser mesh of k-points changes the gradient by 6%.", "By Löwdin's projections in the DFT code, Ir's d orbitals hold 8.08 electrons, and dxy + dx²−y² − (dxz + dyz)/2 − dz² is +0.06, with z along the axis of Vzz. These counts move charge from anions to cations, so they compare only between sites with like neighbours, and to about 0.03 electron. A positive imbalance makes Vzz more positive, but uneven p orbitals, which aren't counted, often outweigh it.", "The gradient at Ir is less sure than the known error says.", "At Ga1 and Ga2, a coarser mesh of k-points may change the gradient by up to a quarter, or by 0.04 × 10²¹ V/m² where it is small."]}, "run_times": {"this_property": ["r²SCAN single point with electric field gradients (12 atoms, 10×10×10 k-mesh): 53 s on 4 vCPUs (Intel Xeon).", "r²SCAN single point with electric field gradients on a coarser k-mesh as a check (12 atoms, 432 k-points): 19 s on 4 vCPUs (Intel Xeon).", "r²SCAN single point (12 atoms, 432 k-points): 26 s on 4 vCPUs (AMD EPYC).", "Together these used 6.5 vCPU-minutes."]}}